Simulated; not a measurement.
{"material": "amorphous SiO₂/largely crystalline HfO₂ with an oxide layer of 75% Li and 25% Al", "family": "dipole layers between amorphous silica and largely crystalline hafnia", "design": {"dopant": "Al", "codopant": "Li", "share": 75}, "added_cations_1e14_per_cm2": {"Al": 1.81, "Li": 5.44}, "method": "Learned potentials made this structure. NEP89 quenched the two films, and PET-MAD relaxed them, and then, with every mass set to 25 u, melted the middle of the stack at 5000 K, held it at 3200 K for 4.5 ps, cooled it to 1400 K in 9 ps and then to 100 K, and relaxed it. r²SCAN at 500 eV (PAW, Γ point, dipole correction) then relaxed it for up to 12 steps, towards 0.12 eV/Å. Atoms tagged 0 stayed where the potentials put them, and those tagged 2 moved as one body. The undoped stacks' and crystalline oxides' values were calculated beforehand in the DFT code, with the same PAW files. A threshold shift is the vacuum step of a blank, which is the same stack with a layer of HfO₂, less this stack's.", "check_against_measurements": "This method missed its check: for six elements, differences between mean shifts were 0.32 V off, where 0.25 was allowed and predicting no change gives 0.44. That supports a large change's direction, and not its size. The other quantities are unchecked. Measured with Al alone, in other stacks: +40 mV for each 10¹⁴/cm² (Suarez-Segovia et al., IEEE Electron Device Letters), and +0.12 V for 0.56 nm of its oxide (Zheng et al., IEEE Transactions on Electron Devices, 2022). No measured shift was compared for Li.", "limits": "There is no silicon channel, gate metal or fixed charge, and the layer was put at the interface by hand. The potentials have no explicit long-range electrostatics. PET-MAD's energies favour large dipoles more than r²SCAN's do, so it probably exaggerates differences between layers. The slab's free faces can set its gap. The melt's height is fixed by an assumed volume for each oxide, which the added thickness mostly repeats.", "note": "This is one small glass. Its step scatters from glass to glass by 0.6 to 1.2 V, depending on the layer, so only the mean of many is a prediction. A state's shares are as the DFT code divides it among the atoms, and another division would give other shares.", "zero_of_the_shifts": "The blank only adds HfO₂ to HfO₂, which should shift nothing, yet its vacuum step lies 0.26 ± 0.05 V from that of the stack with no layer, for an unknown cause. So the zero of these shifts is unsure by about that much, and those from the blank were mostly more negative than the measured ones.", "threshold_shift_of_all_cells_V": {"mean": -0.633, "standard_error": 0.081, "cells": 126, "mean_from_the_stack_with_no_layer": -0.372}, "r2SCAN": {"vacuum_step_hafnia_less_silica_eV": -0.251, "slab_gap_eV": 4.05, "highest_filled_state_shares": {"O": 0.93, "Si": 0.0, "Hf": 0.06, "Al": 0.0, "Li": 0.0}, "lowest_empty_state_shares": {"O": 0.66, "Si": 0.23, "Hf": 0.04, "Al": 0.02, "Li": 0.06}, "threshold_shift_V": -0.717, "largest_force_left_eV_per_angstrom": 0.042, "dopants": {"Al": {"effective_coordination_number": 4.34, "oxygen_bond_angstrom": 1.84, "share_of_its_oxygens_on_Si": 0.62, "share_of_its_oxygens_on_Hf": 0.62}, "Li": {"effective_coordination_number": 2.89, "oxygen_bond_angstrom": 1.966, "share_of_its_oxygens_on_Si": 0.81, "share_of_its_oxygens_on_Hf": 0.31}}, "Si_O_Si_bridges": 39, "oxygens_on_one_Si": 19, "O_O_bonds": 0}, "structure_from_the_learned_potentials": {"cell_angstrom": [10.5, 10.5, 28.0], "elements": "O O O Si O O Si O O Si Si Si O O Si Si O Si O Si O Si Si Si O O Si O Si O O O Si Si O O Si O O Si O O Si O O O O O O O O O O Si O Si Si O O Si O O O O O O O O Si O O O O Hf Hf O O O O O O O O Hf Hf O O Hf O O O Hf O O O O Hf Hf O O O O Hf O Hf O O O Hf O Hf Hf O O O O O Hf Hf Hf O O O Hf Hf O O Hf O Hf O O O Hf O Hf O O O O Hf O Hf O Al O Al Li Li O Li Li O O O O Li Li", "tags": "01101111001111000100001000001101110101111011110100001100111001111000101021211221222121121211111111222211122221221211122112212211122222112112221111111111111111", "positions_angstrom": [[9.99, 1.163, 5.543], [7.171, 1.136, 11.067], [5.039, 8.083, 14.249], [6.334, 0.602, 7.333], [10.361, 8.378, 9.498], [8.911, 3.32, 15.061], [8.286, 2.342, 11.055], [2.469, 0.17, 12.129], [8.33, 4.993, 8.036], [7.31, 4.896, 9.3], [0.408, 2.454, 9.489], [4.396, 8.796, 10.004], [8.16, 9.22, 10.687], [0.608, 4.003, 10.056], [10.016, 8.405, 7.924], [2.273, 7.023, 7.153], [2.165, 5.665, 6.255], [8.65, 6.883, 14.46], [5.89, 4.426, 8.619], [10.462, 2.546, 6.332], [2.137, 4.033, 8.325], [7.879, 7.685, 6.11], [3.611, 6.186, 11.669], [8.198, 4.75, 6.419], [9.816, 9.944, 7.423], [5.176, 10.099, 6.781], [4.969, 8.501, 7.003], [7.59, 0.715, 6.315], [8.142, 2.251, 14.12], [7.541, 6.167, 10.176], [8.616, 7.689, 7.547], [6.502, 2.356, 14.125], [1.224, 9.866, 12.77], [9.652, 8.725, 10.946], [2.608, 6.528, 8.678], [7.66, 3.582, 10.232], [9.007, 10.452, 6.098], [3.135, 9.859, 15.01], [3.357, 4.952, 10.583], [6.974, 10.243, 10.294], [4.128, 1.828, 10.964], [3.49, 7.952, 6.559], [5.58, 6.633, 13.834], [9.708, 7.391, 11.812], [9.625, 1.855, 10.301], [10.207, 7.673, 18.37], [8.546, 9.016, 5.346], [0.782, 0.179, 14.088], [6.987, 0.029, 8.698], [0.841, 7.789, 7.202], [8.214, 6.169, 5.576], [1.482, 3.083, 5.972], [3.582, 7.667, 10.889], [8.755, 7.555, 18.978], [6.249, 7.796, 6.265], [5.566, 3.624, 7.22], [1.911, 5.108, 9.671], [7.239, 6.631, 13.601], [1.676, 1.515, 9.893], [2.477, 4.132, 6.74], [10.492, 2.224, 7.915], [8.59, 2.684, 12.585], [5.659, 9.429, 10.804], [3.291, 9.967, 9.768], [5.135, 6.223, 12.257], [5.664, 2.043, 7.533], [4.088, 3.887, 6.592], [4.992, 8.235, 8.592], [2.928, 0.835, 10.678], [6.736, 4.058, 6.172], [1.171, 6.241, 10.752], [9.41, 3.754, 5.989], [3.56, 0.415, 20.64], [0.587, 0.419, 18.511], [2.148, 5.672, 21.125], [3.656, 4.028, 16.624], [2.025, 9.655, 18.825], [8.768, 2.173, 22.604], [8.77, 9.169, 22.606], [2.336, 5.666, 18.861], [1.032, 0.422, 20.84], [6.284, 3.923, 20.84], [0.711, 9.173, 22.652], [5.406, 2.451, 15.868], [10.064, 0.421, 22.232], [3.673, 1.294, 16.585], [0.927, 0.792, 16.584], [2.149, 9.172, 21.125], [4.932, 5.446, 14.705], [8.769, 5.673, 22.607], [3.147, 7.706, 16.504], [10.314, 4.616, 15.468], [7.509, 1.929, 19.03], [6.473, 3.88, 16.621], [0.057, 5.047, 17.383], [4.692, 2.401, 18.72], [1.278, 6.703, 17.448], [7.242, 0.305, 18.1], [8.812, 7.416, 20.647], [3.518, 9.169, 22.598], [8.812, 0.417, 20.649], [0.71, 2.173, 22.653], [9.81, 10.015, 15.548], [0.68, 8.452, 16.063], [3.057, 4.574, 14.85], [6.284, 0.424, 20.839], [3.559, 3.919, 20.642], [1.031, 3.922, 20.837], [4.812, 7.422, 22.227], [8.067, 6.077, 18.749], [7.4, 9.173, 21.132], [2.147, 2.173, 21.124], [7.756, 8.853, 18.976], [5.958, 2.172, 22.653], [1.631, 5.887, 15.53], [9.192, 10.478, 17.458], [5.4, 5.539, 18.585], [4.811, 0.421, 22.225], [10.064, 3.921, 22.231], [2.308, 1.307, 15.152], [5.137, 9.854, 18.026], [1.034, 7.421, 20.839], [6.285, 7.423, 20.842], [3.964, 4.304, 18.581], [4.812, 3.921, 22.226], [5.959, 5.671, 22.654], [6.181, 7.509, 16.578], [4.77, 8.792, 16.211], [3.81, 2.61, 14.326], [7.399, 2.173, 21.131], [3.517, 2.17, 22.595], [3.519, 5.673, 22.596], [0.712, 5.671, 22.651], [10.064, 7.421, 22.231], [2.548, 5.928, 12.915], [6.777, 5.73, 17.156], [3.561, 7.417, 20.64], [1.892, 1.888, 18.968], [6.444, 0.834, 16.388], [8.809, 3.92, 20.649], [7.399, 5.672, 21.133], [5.958, 9.174, 22.653], [3.739, 0.722, 18.532], [1.353, 3.293, 14.933], [2.136, 8.396, 15.124], [8.684, 0.79, 14.532], [0.77, 6.685, 12.561], [4.991, 2.042, 12.767], [7.056, 7.013, 11.644], [0.086, 9.838, 11.628], [9.529, 5.915, 10.497], [9.52, 4.429, 18.894], [8.525, 6.004, 15.824], [1.491, 8.295, 13.291], [8.873, 8.454, 14.651], [10.039, 6.051, 13.843], [4.446, 3.42, 10.092], [1.794, 7.813, 9.876]]}, "structure_after_r2SCAN": {"cell_angstrom": [10.5, 10.5, 28.0], "elements": "O O O Si O O Si O O Si Si Si O O Si Si O Si O Si O Si Si Si O O Si O Si O O O Si Si O O Si O O Si O O Si O O O O O O O O O O Si O Si Si O O Si O O O O O O O O Si O O O O Hf Hf O O O O O O O O Hf Hf O O Hf O O O Hf O O O O Hf Hf O O O O Hf O Hf O O O Hf O Hf Hf O O O O O Hf Hf Hf O O O Hf Hf O O Hf O Hf O O O Hf O Hf O O O O Hf O Hf O Al O Al Li Li O Li Li O O O O Li Li", "tags": "01101111001111000100001000001101110101111011110100001100111001111000101021211221222121121211111111222211122221221211122112212211122222112112221111111111111111", "positions_angstrom": [[9.99, 1.163, 5.543], [7.211, 1.145, 11.076], [5.119, 8.15, 14.051], [6.334, 0.602, 7.333], [10.376, 8.384, 9.482], [8.986, 3.264, 15.043], [8.321, 2.358, 11.033], [2.535, 0.22, 12.033], [8.33, 4.993, 8.036], [7.31, 4.896, 9.3], [0.428, 2.467, 9.476], [4.41, 8.839, 9.985], [8.172, 9.222, 10.663], [0.618, 4.009, 10.05], [10.016, 8.405, 7.924], [2.273, 7.023, 7.153], [2.165, 5.665, 6.255], [8.716, 6.893, 14.326], [5.89, 4.426, 8.619], [10.462, 2.546, 6.332], [2.137, 4.033, 8.325], [7.879, 7.685, 6.11], [3.659, 6.236, 11.603], [8.198, 4.75, 6.419], [9.816, 9.944, 7.423], [5.176, 10.099, 6.781], [4.969, 8.501, 7.003], [7.59, 0.715, 6.315], [8.198, 2.26, 14.048], [7.56, 6.169, 10.166], [8.616, 7.689, 7.547], [6.565, 2.404, 14.009], [1.289, 9.912, 12.658], [9.677, 8.763, 10.922], [2.608, 6.528, 8.678], [7.66, 3.571, 10.201], [9.007, 10.452, 6.098], [3.195, 9.915, 14.81], [3.379, 4.984, 10.545], [6.991, 10.262, 10.297], [4.195, 1.88, 10.86], [3.49, 7.952, 6.559], [5.657, 6.687, 13.696], [9.739, 7.439, 11.788], [9.645, 1.855, 10.269], [10.244, 7.712, 18.177], [8.546, 9.016, 5.346], [0.817, 0.236, 13.949], [6.987, 0.029, 8.698], [0.841, 7.789, 7.202], [8.214, 6.169, 5.576], [1.482, 3.083, 5.972], [3.563, 7.725, 10.848], [8.792, 7.593, 18.784], [6.249, 7.796, 6.265], [5.566, 3.624, 7.22], [1.919, 5.114, 9.663], [7.312, 6.668, 13.452], [1.716, 1.55, 9.834], [2.477, 4.132, 6.74], [10.492, 2.224, 7.915], [8.67, 2.753, 12.536], [5.674, 9.445, 10.8], [3.352, 10.031, 9.681], [5.196, 6.265, 12.123], [5.664, 2.043, 7.533], [4.088, 3.887, 6.592], [4.992, 8.235, 8.592], [2.99, 0.891, 10.592], [6.736, 4.058, 6.172], [1.163, 6.243, 10.723], [9.41, 3.754, 5.989], [3.62, 0.462, 20.44], [0.636, 0.467, 18.339], [2.207, 5.718, 20.925], [3.736, 4.054, 16.451], [2.076, 9.7, 18.623], [8.828, 2.22, 22.405], [8.83, 9.216, 22.406], [2.407, 5.706, 18.672], [1.092, 0.469, 20.64], [6.343, 3.97, 20.64], [0.77, 9.219, 22.452], [5.446, 2.503, 15.739], [10.124, 0.468, 22.032], [3.726, 1.32, 16.398], [0.982, 0.847, 16.416], [2.208, 9.218, 20.925], [5.008, 5.51, 14.577], [8.829, 5.72, 22.407], [3.248, 7.766, 16.325], [10.368, 4.615, 15.354], [7.595, 2.007, 18.834], [6.529, 3.924, 16.477], [0.106, 5.073, 17.247], [4.758, 2.435, 18.505], [1.336, 6.744, 17.292], [7.3, 0.368, 17.941], [8.871, 7.463, 20.448], [3.578, 9.216, 22.398], [8.872, 0.464, 20.449], [0.769, 2.219, 22.453], [9.875, 10.045, 15.407], [0.766, 8.511, 15.91], [3.115, 4.619, 14.698], [6.344, 0.471, 20.64], [3.618, 3.966, 20.442], [1.09, 3.968, 20.637], [4.871, 7.468, 22.027], [8.096, 6.118, 18.562], [7.46, 9.219, 20.933], [2.206, 2.219, 20.924], [7.8, 8.891, 18.778], [6.017, 2.219, 22.453], [1.688, 5.914, 15.412], [9.255, 10.521, 17.298], [5.434, 5.613, 18.407], [4.871, 0.467, 22.025], [10.124, 3.968, 22.031], [2.358, 1.366, 14.983], [5.199, 9.898, 17.853], [1.093, 7.468, 20.639], [6.344, 7.47, 20.642], [4.028, 4.347, 18.407], [4.871, 3.968, 22.026], [6.018, 5.718, 22.454], [6.258, 7.575, 16.363], [4.857, 8.874, 16.016], [3.871, 2.674, 14.158], [7.458, 2.22, 20.932], [3.576, 2.216, 22.395], [3.578, 5.72, 22.397], [0.771, 5.717, 22.452], [10.123, 7.468, 22.031], [2.605, 5.985, 12.845], [6.8, 5.784, 16.975], [3.62, 7.464, 20.44], [1.954, 1.936, 18.773], [6.505, 0.887, 16.235], [8.868, 3.967, 20.449], [7.459, 5.719, 20.934], [6.018, 9.221, 22.453], [3.796, 0.758, 18.344], [1.418, 3.341, 14.773], [2.223, 8.455, 14.987], [8.695, 0.763, 14.368], [0.822, 6.723, 12.504], [5.072, 2.068, 12.682], [7.11, 7.178, 11.54], [0.133, 9.891, 11.533], [9.529, 5.894, 10.563], [9.462, 4.421, 18.663], [8.57, 6.009, 15.678], [1.551, 8.342, 13.164], [8.964, 8.458, 14.522], [10.097, 6.04, 13.727], [4.526, 3.5, 10.075], [1.786, 7.814, 9.858]]}, "run_times": ["melt and quench of 2 cells with the learned potential PET-MAD, 64 runs (158 atoms): 1,994 to 8,509 s each on 4 vCPUs (AMD EPYC, Intel Xeon).", "r²SCAN relaxation, 126 runs (158 atoms): 89 to 1,089 s each on 16 vCPUs (AMD EPYC, Intel Xeon).", "HSE06 single point, 4 runs (158 atoms): 384 to 628 s each on 16 vCPUs (AMD EPYC, Intel Xeon)."]}